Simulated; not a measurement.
{"formula": "Mg4SnGe", "space_group": "P4/mmm", "property": "effective masses", "method": {"name": "r²SCAN without spin–orbit coupling or phonons, as the bare bands' conductivity masses, averaged over each edge's carriers at 300 K", "program": "The DFT code and BoltzTraP2 26.3.1"}, "notes": ["A carrier's mass is the harmonic mean over directions.", "The distance to the next band is the least at one k-point, among the states within 0.1 eV of the edge.", "Spin–orbit coupling on its heavy atoms can change the masses markedly.", "Spin–orbit coupling splits a degenerate valence top, and can make the holes' density-of-states mass lighter.", "The remaining notes are on the crystal's structure and ground state.", "The ground state's two gaps alone don't show whether spin–orbit coupling has inverted the bands.", "With spin–orbit coupling a gap in r²SCAN is usually too narrow, unless the bands are inverted, so it needn't be nearer the real one than the gap without."], "caution": "Some of these results are doubtful; see the notes after them.", "structure": {"cell": {"a": 4.637, "c": 6.594}, "sites": [["Mg", "4i", 0, 0.5, 0.2598], ["Sn", "1a", 0, 0, 0], ["Ge", "1d", 0.5, 0.5, 0.5]], "relaxed_in": "r²SCAN", "starting_structure": "a calculated one from the Alexandria database"}, "values": {"electron_mass_mₑ": 0.22, "electron_masses_by_direction_mₑ": {"in the ab plane": 0.21, "along c": 0.24}, "electron_density_of_states_mass_mₑ": 0.2, "effective_density_of_conduction_states_at_300_K_per_cm3": 2.2e+18, "conduction_bottom_at": "Γ", "distance_to_the_next_conduction_band_eV": 0.17, "hole_mass_mₑ": 0.3, "hole_masses_by_direction_mₑ": {"in the ab plane": 0.29, "along c": 0.34}, "hole_density_of_states_mass_mₑ": 1.1, "effective_density_of_valence_states_at_300_K_per_cm3": 2.7e+19, "valence_top_at": "Γ", "distance_to_the_next_valence_band_eV": 0.0}, "ground_state": {"method": "r²SCAN", "program": "dft", "energy_above_hull_meV_per_atom": 17, "magnetic_order": "none"}, "notes_on_the_results": {"notes": ["Two bands meet at the valence top, to within 5 meV.", "Spin–orbit coupling may invert these bands, which would make these masses false.", "The remaining notes are on the crystal's structure and ground state.", "In r²SCAN, a gap as narrow as this crystal's is often half the real one, or less."], "on_the_method": {"known_error": "Spin–orbit coupling takes much of this crystal's gap, so these masses can be far off, which our tests don't cover."}}, "run_times": {"this_property": ["r²SCAN single point with band energies, 5 runs (6 atoms, 150 k-points): from 6 s (bands at 1 k-point) to 13 s (bands at 255 k-points) on 4 vCPUs (AMD EPYC), summing to 47 s.", "r²SCAN single point with band energies, 2 runs (6 atoms, 150 k-points, bands at 320 k-points): 6 to 9 s each on 16 vCPUs (AMD EPYC).", "BoltzTraP2, band interpolation and Boltzmann transport (6 atoms, 7 bands, 713 irreducible k-points): 29 s on 4 vCPUs (AMD EPYC).", "Together these used 9.1 vCPU-minutes."]}}